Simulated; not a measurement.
{"formula": "K4Na2Fe(HF2)3F6", "space_group": "P2", "property": "band gap", "method": {"name": "HSE06, without phonons or spin–orbit coupling", "program": "dft", "known_error": "In our tests on 44 magnetic insulators of 3d metals, HSE06 missed the measured gap, mostly an edge of absorption, by 0.7 eV on average, and was usually too wide."}, "notes": ["The least direct gap is taken within one spin.", "Excitations within a partly filled d shell can absorb light far below this gap.", "Coordinates of k are in the reciprocal axes of the conventional cell.", "The remaining notes are on the crystal's structure and ground state.", "r²SCAN+U can choose the wrong magnetic order, or give one to a crystal that really has none."], "caution": "The crystal's structure or ground state is in some doubt; see the notes after the results.", "values": {"band_gap_eV": 5.3, "gap_type": "between opposite spins", "valence_top_at": "Γ", "conduction_bottom_at": "zone-boundary point k = (0, 0, 0.5)", "least_direct_gap_eV": 6.32, "least_direct_gap_at": "zone-boundary point k = (0, 0, 0.5)", "sizes_of_the_largest_moments_within_atomic_spheres_μB": {"Fe": 4.11}}, "structure": {"cell": {"a": 5.8, "b": 5.936, "c": 8.403, "beta": 94.08}, "sites": [["K", "2e", 0.0661, 0, 0.7619], ["K", "2e", 0.4795, 0.4865, 0.2656], ["Na", "1a", 0, 0.5109, 0], ["Na", "1d", 0.5, 0.9872, 0.5], ["Fe", "1b", 0, 0.4903, 0.5], ["H", "1c", 0.5, 0.2629, 0], ["H", "2e", 0.3618, 0.893, 0.1283], ["F", "2e", -0.0005, 0.4892, 0.7315], ["F", "2e", 0.237, 0.719, 0.5135], ["F", "2e", 0.2372, 0.2587, 0.5119], ["F", "2e", 0.2511, 0.7947, 0.0381], ["F", "2e", 0.3038, 0.2797, 0.9844], ["F", "2e", 0.4614, 0.9775, 0.2361]], "relaxed_in": "r²SCAN+U (U = 2.5 eV on Fe)", "starting_structure": "a calculated one from the Materials Project"}, "ground_state": {"method": "r²SCAN+U", "program": "dft", "energy_above_hull_meV_per_atom": 21, "band_gap_eV": 3.95, "magnetic_order": "ferromagnetic", "kind_of_order_is_decided_in_this_method": false}, "notes_on_the_results": {"notes": ["The valence top is in the majority spin, and the conduction bottom in the other.", "The remaining notes are on the crystal's structure and ground state.", "The magnetic order is undecided, since the lowest states are too close to rank with confidence.", "The gap depends on the order: in r²SCAN+U and on the same k-points, another state, with opposed spins and no net moment, has a gap that is 0.11 eV wider."]}, "run_times": {"this_property": ["HSE06 single point with band energies (22 atoms, 24 k-points, bands at 6 k-points, spin-polarised): 79 s on 16 vCPUs (Intel Xeon)."]}}